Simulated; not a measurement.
{"formula": "Na2MoO2F4·H2O", "space_group": "P2_12_12_1", "property": "refractive index and optical absorption", "method": {"name": "r²SCAN+rVV10 by independent particles, moved to HSE06's gap, without excitons, local fields, phonons or spin–orbit coupling", "program": "dft", "known_error": "In our tests on 54 crystals with direct gaps over 1.2 eV, it missed the refractive index measured below the gap by 3% on average, while Abbe numbers were about a quarter too high, and absorption near the edge was often only half the measured."}, "notes": ["Local fields would lower the index and the absorption most for light polarised perpendicular to its layers. In our tests on four layered semiconductors, that index less the one within the layers was 0.2 to 0.6 too high, so a large birefringence may be half the real one, and a small one many times too small or of the wrong sign.", "The onsets share the error of HSE06's gap. In our tests on 35 oxides of early transition metals to which it gave over 4 eV, HSE06's gap was always wider than the measured one, mostly an edge of absorption, by 1.0 eV on average.", "Coordinates of k are in the reciprocal axes of the conventional cell.", "The remaining notes are on the crystal's structure and ground state.", "In a wide-gap oxide of Ti, V, Nb, Ta, Mo or W, the gap in r²SCAN+rVV10 is typically 0 to 15% below the measured edge of absorption, by our tests."], "values": {"refractive_index_at_long_wavelengths": 1.62, "electronic_permittivity": 2.63, "refractive_index_at_589_nm": 1.65, "refractive_index_at_589_nm_by_polarisation": {"along a": 1.7, "along b": 1.58, "along c": 1.66}, "birefringence_at_long_wavelengths": 0.115, "birefringence_at_589_nm": 0.126, "abbe_number": 38, "onset_of_direct_absorption_at_1_per_μm_eV": 5.4, "onset_above_band_gap_eV": 0.05, "onset_of_direct_absorption_at_10_per_μm_eV": 6.31, "direct_absorption_at_589_nm_per_μm": 0, "efficiency_of_an_ideal_solar_cell_0.5_μm_thick_by_direct_absorption_percent": 0.0}, "structure": {"cell": {"a": 5.312, "b": 5.703, "c": 18.575}, "sites": [["Na", "4a", 0.2346, 0.1731, 0.2495], ["Na", "4a", 0.2393, 0.7375, 0.3625], ["Mo", "4a", 0.2324, 0.2635, 0.6326], ["O", "4a", 0.0473, 0.9095, 0.875], ["O", "4a", 0.1398, 0.7174, 0.0491], ["O", "4a", 0.0982, 0.6754, 0.4781], ["H", "4a", 0.0688, 0.2365, 0.0106], ["H", "4a", 0.0842, 0.5083, 0.4867], ["F", "4a", 0.031, 0.4208, 0.3246], ["F", "4a", 0.0813, 0.4745, 0.1744], ["F", "4a", 0.1038, 0.9497, 0.6267], ["F", "4a", 0.1396, 0.2113, 0.7434]], "relaxed_in": "r²SCAN+rVV10", "starting_structure": "a measured one from the Crystallography Open Database"}, "ground_state": {"method": "r²SCAN+rVV10", "program": "dft", "energy_above_hull_meV_per_atom": 2, "magnetic_order": "none"}, "notes_on_the_results": {"notes": ["Every transition is moved up by 1.31 eV, which makes the least direct gap 5.38 eV, as in HSE06. The band gap in HSE06 is 5.35 eV, and without phonons nothing is absorbed between the two.", "The transition across r²SCAN+rVV10's least direct gap, at a point near k = (0.25, 0, 0), is forbidden or nearly so: its Kane energy 2|p|²/m is under 0.01 eV. The first transition at that point whose mean Kane energy is 1 eV or more lies 1.20 eV higher.", "Some polarisation reaches 1 per μm at 5.39 eV, and at 5.58 eV all of them do, a spread of 0.19 eV. By axis, it is first reached at 5.39 eV along a, 5.57 eV along b and 5.41 eV along c. In between, the strongest absorption falls back to 1.2 per μm, at 5.57 eV.", "Up to 12 eV, the mean ε₂, smoothed by 0.1 eV, has peaks of 4.6 at 6.6 eV, 2.2 at 9.8 eV and 4.7 at 11.6 eV.", "The remaining notes are on the crystal's structure and ground state.", "Its volume ends 6% smaller than in the measured structure from which it began. The calculation leaves out thermal and zero-point expansion."]}, "run_times": {"this_property": ["HSE06 single point with band energies (48 atoms, 12 k-points, bands at 7 k-points): 70 s on 16 vCPUs (AMD EPYC).", "r²SCAN+rVV10 single point with independent-particle optics (48 atoms, 32 k-points, 16-point k-mesh for the optics, 308 bands, k·p interpolation between the k-points): 51 s on 16 vCPUs (AMD EPYC).", "r²SCAN+rVV10 single point with independent-particle optics (48 atoms, 32 k-points, 1 k-point for the optics, 97 empty bands): 50 s on 16 vCPUs (AMD EPYC).", "Together these used 46 vCPU-minutes."]}}